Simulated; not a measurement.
{"formula": "Sc2HfAl6", "space_group": "P6/mmm", "property": "optical response and colour of a metal", "method": {"name": "r²SCAN", "program": "dft", "known_error": "In our tests on 21 metals, its reflectance near 633 nm missed the measured one by 4 percentage points in the median, but by 19 to 28 in copper, TiN and AuAl₂, and in an earlier test by 38 in VN."}, "notes": ["The spectrum is that of independent particles, without local fields or spin–orbit coupling. The free electrons' damping isn't calculated, but taken as 0.1 eV. The transitions between bands are smeared by 0.1 eV, and their lifetimes, which would smooth peaks and dips, are left out.", "A reflectance is a flat surface's at normal incidence, and the colour is that of its mirror reflection in daylight. They and ε are means over polarisations. The film is free-standing and has that mean ε, and the sunlight is AM1.5G. The sphere is far smaller than the wavelength, and a value for a range is a mean over photon energy. The dip is the lowest clear local minimum from 390 to 750 nm, and its place is only rough.", "The lowest plasmon is taken as the first energy at which ε₁ rises through zero with an ε₂ under 2, or under 5 if that zero is sharp. The strongest peak of energy loss can lie far higher. Over 8 eV ε₁ often grazes zero, so the plasmon can be many eV wide, and another zero could have counted. Its energy hasn't been tested against measurement."], "values": {"unscreened_plasma_energy_of_free_electrons_eV": 4.43, "least_unscreened_plasma_energy_over_polarisations_eV": 3.06, "polarisation_of_plasmon_and_onset": "along c", "lowest_plasmon_eV": 15.84, "interband_onset_eV": null, "reflectance_percent": {"450 nm": 52, "550 nm": 48, "633 nm": 49, "650 nm": 50}, "permittivity_at_633_nm": {"ε1": 4.7, "ε2": 19}, "dip_in_reflectance": {"wavelength_nm": 560, "reflectance_percent": 48}, "interband_ε2": {"0.5 eV": 33, "0.75 eV": 31, "1 eV": 27, "1.25 eV": 26, "1.5 eV": 23, "2 eV": 18, "3 eV": 22, "5 eV": 10}, "colour_CIELAB": {"L*": 75, "a*": 2, "b*": -3, "C*": 4}, "sunlight_absorbed_by_an_opaque_piece_percent": 44, "daylight_through_a_10_nm_film_percent": 24, "width_of_hyperbolic_range_eV": 0.0, "absorption_of_a_small_sphere_in_water_um2_per_um3": {"400 to 700 nm": 11, "700 to 1350 nm": 5.6}, "mean_interband_ε2_from_800_to_2500_nm": 28}, "structure": {"cell": {"a": 7.687, "c": 3.146}, "sites": [["Sc", "2c", "1/3", "2/3", 0], ["Hf", "1a", 0, 0, 0], ["Al", "6k", 0.3329, 0, 0.5]], "relaxed_in": "r²SCAN", "starting_structure": "a calculated one from the Alexandria database"}, "ground_state": {"method": "r²SCAN", "program": "dft", "energy_above_hull_meV_per_atom": 53, "magnetic_order": "none"}, "notes_on_the_results": {"notes": ["The free electrons' plasma energy is 4.43 eV (3.1 across c and 6.3 along c). The plasmon is given for light polarised along c, where the crystal conducts best. That polarisation's ε₁ first rises through zero at 1.82 eV, but with an ε₂ of 16 that is too damped to count as a plasmon. The lowest zero that is sharp, or has little loss, is the plasmon at 15.84 eV.", "Up to 8 eV, the mean ε₂ of the transitions between bands has a local peak of 23 at 3.1 eV. For light polarised along c, the ε₂ of the transitions between bands is already over 1 at 0.3 eV, the lowest energy that is looked at, so no onset is given. A clear window, in which it stays under 1 just above the plasmon, is looked for only where the plasmon lies under 5 eV.", "At 633 nm, depending on the polarisation, it reflects 50% across c and 48% along c, a contrast of 2 points.", "The absorption of a small sphere of it in water has no strong, clear peak between 0.5 and 5 eV, but rises to 47 μm² per μm³ by 5 eV. The sphere's plasmon needs ε₁ near −3.5 and a small ε₂.", "From 0.54 eV to 1.82 eV, ε₁ is negative for one polarisation and positive for another, and that is the widest of several such stretches. But to count as hyperbolic it has to be larger in size than ε₂ in both, and no such range is 0.05 eV wide. Within that stretch it comes nearest at 0.72 eV, where ε is 11 + 42i across c and −61 + 25i along c."]}, "run_times": {"this_property": ["r²SCAN single point with independent-particle optics (9 atoms, 504 k-points, 98 bands, k·p interpolation between the k-points): 52 s on 4 vCPUs (AMD EPYC)."]}}